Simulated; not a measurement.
{"formula": "CaCl2", "space_group": "Pnnm", "property": "relaxed structure and ground state", "method": {"name": "r²SCAN", "program": "dft", "in_general": "The crystal is relaxed with density functional theory in a plane-wave PAW code, using r²SCAN, a meta-GGA functional, with spin. DFT starts from a learned potential's guess (PET-MAD or PET-OMat) where that lies near the starting structure, and from the starting structure too where the guess goes far. A few collinear magnetic orders are tried wherever a moment survives, and the relaxation keeps the starting symmetry unless such an order lowers it. All this is at 0 K, for perfectly ordered crystals, without zero-point energy, spin–orbit coupling, a Hubbard U or long-range dispersion forces."}, "structure": {"cell": {"a": 6.249, "b": 6.491, "c": 4.155}, "sites": [["Ca", "2a", 0, 0, 0], ["Cl", "4g", 0.2727, 0.332, 0]], "relaxed_in": "r²SCAN", "starting_structure": "a measured one from the Crystallography Open Database", "before_relaxation": {"space_group": "Pnnm", "cell": {"a": 6.24, "b": 6.43, "c": 4.2}, "sites": [["Ca", "2a", 0, 0, 0], ["Cl", "4g", 0.275, 0.325, 0]]}}, "values": {"volume_Å3_per_atom": 28.09, "density_g_per_cm3": 2.19, "formation_energy_eV_per_atom": -2.74, "cohesive_energy_eV_per_atom": 4.3, "band_gap_eV": 6.02, "least_direct_gap_eV": 6.02, "magnetic_order": "none"}, "measured": ["Measured at an unlisted temperature: a = 6.240 Å, b = 6.430 Å and c = 4.200 Å (Zeitschrift für Kristallographie 90, 374, 1935; COD 1011280). Cells that old were often given in kX units, and so may be 0.2% too short. The relaxed volume is the same. In the measured cell, the relaxed fractional coordinates put every atom within 0.05 Å of its measured place."], "notes_on_the_results": {"notes": ["Relaxed CaCl₂: space group Pnnm, 6 atoms in the primitive cell, 28.09 Å³ per atom, 2.19 g/cm³", "Neighbours: Ca has 6 Cl (4 at 2.74 and 2 at 2.75 Å) [CaCl₆ octahedron, angles 82 to 98°]. Cl has 3 Ca (2 at 2.74 and 1 at 2.75 Å).", "Formation energy: −2.740 eV per atom, from fcc Ca (space group Fm-3m) and Cl₂ molecules.", "Cohesive energy: 4.30 eV per atom, from free atoms. The elements' own are Ca 2.08, Cl 1.30. The calculated values leave out spin–orbit coupling.", "Magnetism: no moments survive from a start with parallel spins.", "Band gap (r²SCAN): 6.02 eV, direct, at Γ."]}, "run_times": {"this_calculation": ["r²SCAN single point, 2 runs (6 atoms): 5 s (54 k-points, spin-polarised) and 7 s (224 k-points) on 4 vCPUs (Intel Xeon).", "r²SCAN relaxation (6 atoms, 54 k-points, 5 steps): 7 s on 4 vCPUs (Intel Xeon).", "r²SCAN single point with band energies, 2 runs (6 atoms, 54 k-points): 4 s (bands at 4 k-points) and 9 s (bands at 87 k-points) on 4 vCPUs (Intel Xeon).", "Together these used 2.1 vCPU-minutes."]}}